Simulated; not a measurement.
{"material": "MoP on AlN(10-10)", "family": "contacts to nitride semiconductors", "design": {"semiconductor": "AlN", "face": "(10-10)", "contact": "MoP"}, "name": "MoP on AlN(10-10)", "semiconductor": "AlN", "semiconductor_face": "(10-10)", "contact": "MoP", "contact_structure": "relaxed from COD 1539074", "contact_space_group": "P-6m2", "spin": "none, so any magnetic order is left out", "terminating_element": null, "segregated_element": null, "method": "Periodic cells of alternating semiconductor and contact, each with two interfaces and its own orientation of the contact, which takes the strain. The learned potential PET-MAD chose each cell's endings and arrangement. Our DFT code then relaxed all but the semiconductor's middle in r²SCAN (PAW, 480 eV). A barrier joins r²SCAN's Fermi level to the bulk's HSE06 band edges through the electrostatic potential in that middle, with spin–orbit coupling in the valence edge. It and the interface energy are means of the cell's two interfaces. The interface energy is against the bulk semiconductor and the strained contact, whose strain energy is the learned potential's, at the chemical potentials given, which are in the middle of any range that is left free, and against the pure element for any added atoms. That with no reservoir has each cell at the potentials that favour it least, of those that the two crystals allow. A relaxation has settled once its forces are under 0.12 eV/Å and the next step promises under 0.03 eV, or once they are under 0.35 eV/Å and two steps have gained under 0.03 eV.", "check_against_measurements": {"summary": "This method failed its comparison with measurements on such contacts. Against published electron barriers of 13 contacts on GaN and AlN, it was 1.16 eV off (root mean square), though studies of n-type and p-type layers differ by more than that among themselves. Within one study, the difference between two contacts was 1.00 eV off, which is worse than the 0.42 eV of predicting none. AlGaN₂, BN, most compounds and interface energies are unchecked. That comparison came before the search was made to favour stoichiometric faces, and a rerun of most of its cases was still worse than predicting none. The calculated gaps of GaN and AlN are 3.15 and 5.61 eV, against a measured 3.43 (Liu et al., MRS Proceedings) and 6.02 (Physical Review B 82, 075208, 2010). So these values are this method's, and aren't known to be a real contact's.", "properties": {}}, "notes": ["every interface is clean and at 0 K; the search lets the outer 3 to 4 Å of each crystal mix, which for a reactive metal can take up most or all of the contact, as that may be only 11 Å thick", "the search is short and can miss the lowest arrangement, and the barriers have no image lowering or band bending", "the k-mesh is shifted to leave out the zone's centre, so states at a band's very edge aren't sampled; a negative barrier means that the Fermi level lies in the band, and its size is rough", "VASP supplied the band edges' small steps from the k-mesh to the true extrema, and the spin–orbit shift", "in choosing the cells, any more or less N than a stoichiometric face has was priced at whichever end of the semiconductor's range of chemical potentials favours it least"], "electron_barrier_eV": 2.18, "hole_barrier_eV": 3.43, "hse06_band_gap_eV": 5.61, "interface_energy_J_per_m2": 2.72, "interface_energy_with_no_reservoir_J_per_m2": 3.09, "values_are": "means over the cells", "cells_without_a_result": 0, "barrier_standard_error_eV": 0.73, "barrier_standard_error_is": "from these cells' scatter", "chemical_potentials_against_the_elements_eV": {"Al": -1.63, "N": -1.63, "Mo": -0.71, "P": -0.71}, "cells": [{"contact_face": "(10-10)", "contact_strains_percent": [2.5, -2.4], "area_angstrom2": 61.8, "formula": "Al72Mo24N72P30", "electron_barrier_eV": 1.45, "hole_barrier_eV": 4.16, "interface_energy_J_per_m2": 2.65, "rough_electron_barriers_at_the_semiconductors_upper_and_lower_faces_from_the_field_in_its_middle_eV": [1.11, 1.79], "k_mesh": [4, 4, 1], "largest_force_eV_per_angstrom": 0.092, "relaxation_settled": true, "thickest_mixed_layer_angstrom": 0.0, "contact_atoms": 54, "contact_atoms_over_3.6_angstrom_from_the_semiconductors": 38, "structure_from_the_learned_potential": {"lattice_angstrom": [[6.212, 0.0, 0.0], [0.0, 9.947, 0.0], [1.563, -4.156, 37.411]], "species": ["P", "P", "P", "P", "P", "P", "Mo", "Mo", "Mo", "Mo", "Mo", "Mo", "P", "P", "P", "P", "P", "P", "N", "N", "N", "N", "Al", "Al", "Al", "Al", "Al", "Al", "N", "N", "N", "N", "Al", "Al", "N", "N", "N", "N", "Al", "Al", "Al", "Al", "N", "N", "N", "N", "Al", "Al", "Al", "Al", "Al", "N", "Al", "N", "Al", "N", "Al", "N", "Al", "N", "Al", "N", "Al", "N", "Al", "N", "Al", "N", "Al", "N", "Al", "N", "Al", "N", "Al", "N", "Al", "N", "Al", "N", "Al", "N", "Al", "N", "Al", "N", "Al", "N", "Al", "N", "Al", "N", "Al", "N", "Al", "N", "Al", "N", "Al", "N", "Al", "N", "Al", "N", "Al", "N", "Al", "N", "Al", "N", "Al", "N", "Al", "N", "Al", "N", "Al", "N", "Al", "N", "Al", "N", "Al", "N", "Al", "N", "Al", "N", "Al", "N", "Al", "Al", "Al", "Al", "N", "N", "N", "N", "Al", "Al", "Al", "Al", "N", "N", "N", "N", "N", "N", "Al", "Al", "N", "N", "Al", "Al", "Al", "Al", "Al", "Al", "N", "N", "N", "N", "P", "P", "P", "P", "P", "P", "Mo", "Mo", "Mo", "Mo", "Mo", "Mo", "P", "P", "P", "P", "P", "P", "Mo", "Mo", "Mo", "Mo", "Mo", "Mo", "P", "P", "P", "P", "P", "P", "Mo", "Mo", "Mo", "Mo", "Mo", "Mo"], "cartesian_positions_angstrom": [[3.098, 7.121, -16.142], [6.204, 7.121, -16.142], [6.205, 3.761, -16.106], [3.099, 3.761, -16.106], [3.098, 0.453, -15.807], [6.204, 0.453, -15.807], [1.546, 7.087, -14.316], [4.652, 7.087, -14.316], [4.652, 3.765, -14.285], [1.546, 3.765, -14.285], [4.65, 0.459, -13.878], [1.544, 0.459, -13.878], [3.098, 5.45, -13.38], [6.204, 5.45, -13.38], [6.204, 8.503, -13.058], [3.098, 8.503, -13.058], [6.205, 2.312, -12.972], [3.099, 2.312, -12.972], [-0.002, 8.188, -11.275], [3.104, 8.188, -11.275], [3.105, 2.954, -11.237], [-0.001, 2.954, -11.237], [0.002, 0.146, -11.192], [3.108, 0.146, -11.191], [-0.001, 4.914, -11.177], [3.105, 4.914, -11.177], [4.657, 7.481, -10.396], [1.551, 7.481, -10.396], [1.551, 5.553, -10.322], [4.657, 5.553, -10.322], [1.554, 0.611, -10.266], [4.66, 0.611, -10.266], [4.658, 2.46, -10.259], [1.552, 2.46, -10.259], [4.658, 8.035, -8.59], [1.552, 8.035, -8.591], [4.658, 3.099, -8.526], [1.552, 3.099, -8.526], [1.552, 4.998, -8.488], [4.658, 4.998, -8.488], [4.659, 9.929, -8.479], [1.553, 9.929, -8.479], [-0.0, 0.592, -7.62], [3.105, 0.592, -7.62], [-0.001, 5.575, -7.625], [3.104, 5.575, -7.625], [3.105, 7.466, -7.639], [-0.001, 7.466, -7.639], [3.105, 2.493, -7.602], [-0.001, 2.493, -7.602], [3.106, 0.009, -5.809], [3.106, 8.06, -5.856], [3.106, 4.989, -5.811], [3.106, 3.09, -5.838], [6.212, 0.009, -5.809], [6.212, 8.06, -5.856], [6.212, 4.989, -5.811], [6.212, 3.09, -5.838], [1.553, 7.475, -4.931], [1.553, 5.576, -4.931], [1.553, 2.501, -4.931], [1.553, 0.602, -4.931], [4.659, 7.475, -4.931], [4.659, 5.576, -4.931], [4.659, 2.501, -4.931], [4.659, 0.602, -4.931], [4.659, 0.014, -3.138], [4.659, 8.062, -3.138], [4.659, 4.988, -3.138], [4.659, 3.089, -3.138], [1.553, 0.014, -3.138], [1.553, 8.062, -3.138], [1.553, 4.988, -3.138], [1.553, 3.089, -3.138], [3.106, 7.475, -2.242], [3.106, 5.576, -2.242], [3.106, 2.501, -2.242], [3.106, 0.602, -2.242], [6.212, 7.475, -2.242], [6.212, 5.576, -2.242], [6.212, 2.501, -2.242], [6.212, 0.602, -2.242], [6.212, 0.014, -0.448], [6.212, 8.062, -0.448], [6.212, 4.988, -0.448], [6.212, 3.089, -0.448], [3.106, 0.014, -0.448], [3.106, 8.062, -0.448], [3.106, 4.988, -0.448], [3.106, 3.089, -0.448], [4.659, 7.475, 0.448], [4.659, 5.576, 0.448], [4.659, 2.501, 0.448], [4.659, 0.602, 0.448], [1.553, 7.475, 0.448], [1.553, 5.576, 0.448], [1.553, 2.501, 0.448], [1.553, 0.602, 0.448], [1.553, 0.014, 2.242], [1.553, 8.062, 2.242], [1.553, 4.988, 2.242], [1.553, 3.089, 2.242], [4.659, 0.014, 2.242], [4.659, 8.062, 2.242], [4.659, 4.988, 2.242], [4.659, 3.089, 2.242], [6.212, 7.475, 3.138], [6.212, 5.576, 3.138], [6.212, 2.501, 3.138], [6.212, 0.602, 3.138], [3.106, 7.475, 3.138], [3.106, 5.576, 3.138], [3.106, 2.501, 3.138], [3.106, 0.602, 3.138], [3.106, 0.014, 4.931], [3.106, 8.062, 4.931], [3.106, 4.988, 4.931], [3.106, 3.089, 4.931], [6.212, 0.014, 4.931], [6.212, 8.062, 4.931], [6.212, 4.988, 4.931], [6.212, 3.089, 4.931], [1.553, 7.474, 5.808], [1.553, 5.577, 5.845], [1.553, 2.498, 5.806], [1.553, 0.6, 5.857], [4.659, 7.474, 5.808], [4.658, 5.577, 5.845], [4.659, 2.498, 5.806], [4.658, 0.6, 5.857], [4.66, 4.978, 7.61], [1.554, 4.978, 7.61], [1.554, 9.952, 7.631], [4.66, 9.952, 7.631], [4.66, 3.08, 7.619], [1.554, 3.08, 7.619], [4.66, 8.062, 7.626], [1.554, 8.062, 7.626], [6.213, 2.479, 8.475], [3.107, 2.479, 8.475], [3.107, 7.477, 8.482], [0.001, 7.477, 8.482], [3.107, 5.58, 8.541], [6.212, 5.58, 8.541], [6.213, 0.583, 8.586], [3.107, 0.583, 8.586], [0.002, 3.073, 10.269], [3.108, 3.073, 10.269], [3.107, 4.944, 10.283], [0.001, 4.944, 10.284], [3.108, 8.048, 10.323], [0.002, 8.048, 10.323], [0.002, 9.965, 10.365], [3.108, 9.965, 10.365], [1.555, 7.377, 11.154], [4.661, 7.377, 11.154], [1.554, 2.624, 11.197], [4.66, 2.624, 11.197], [4.66, 5.483, 11.266], [1.554, 5.483, 11.266], [1.555, 0.71, 11.313], [4.66, 0.71, 11.313], [4.661, 4.41, 12.785], [1.555, 4.41, 12.785], [4.662, 0.41, 13.052], [1.556, 0.41, 13.052], [4.664, 8.19, 13.269], [1.558, 8.19, 13.269], [0.004, 4.599, 14.694], [3.11, 4.599, 14.694], [0.006, 1.164, 14.778], [3.112, 1.164, 14.778], [3.11, 7.936, 15.073], [0.004, 7.936, 15.073], [1.557, 2.933, 15.594], [4.663, 2.933, 15.594], [1.558, 6.188, 15.739], [4.664, 6.188, 15.739], [1.558, 9.606, 15.888], [4.664, 9.606, 15.888], [0.006, 9.551, 17.72], [0.006, 6.218, 17.642], [0.006, 2.955, 17.559], [3.111, 9.551, 17.72], [3.111, 6.218, 17.642], [3.112, 2.955, 17.559], [1.557, 7.854, 18.618], [1.556, 4.585, 18.557], [1.556, 1.316, 18.526], [4.663, 7.854, 18.618], [4.662, 4.585, 18.557], [4.662, 1.316, 18.526], [0.005, 1.291, 20.384], [0.005, 7.856, 20.495], [0.005, 4.64, 20.467], [3.111, 1.291, 20.384], [3.111, 7.856, 20.495], [3.111, 4.64, 20.467]]}, "structure_relaxed_in_r2scan": {"lattice_angstrom": [[6.212, 0.0, 0.0], [0.0, 9.947, 0.0], [1.563, -4.095, 37.458]], "species": ["P", "P", "P", "P", "P", "P", "Mo", "Mo", "Mo", "Mo", "Mo", "Mo", "P", "P", "P", "P", "P", "P", "N", "N", "N", "N", "Al", "Al", "Al", "Al", "Al", "Al", "N", "N", "N", "N", "Al", "Al", "N", "N", "N", "N", "Al", "Al", "Al", "Al", "N", "N", "N", "N", "Al", "Al", "Al", "Al", "Al", "N", "Al", "N", "Al", "N", "Al", "N", "Al", "N", "Al", "N", "Al", "N", "Al", "N", "Al", "N", "Al", "N", "Al", "N", "Al", "N", "Al", "N", "Al", "N", "Al", "N", "Al", "N", "Al", "N", "Al", "N", "Al", "N", "Al", "N", "Al", "N", "Al", "N", "Al", "N", "Al", "N", "Al", "N", "Al", "N", "Al", "N", "Al", "N", "Al", "N", "Al", "N", "Al", "N", "Al", "N", "Al", "N", "Al", "N", "Al", "N", "Al", "N", "Al", "N", "Al", "N", "Al", "N", "Al", "N", "Al", "Al", "Al", "Al", "N", "N", "N", "N", "Al", "Al", "Al", "Al", "N", "N", "N", "N", "N", "N", "Al", "Al", "N", "N", "Al", "Al", "Al", "Al", "Al", "Al", "N", "N", "N", "N", "P", "P", "P", "P", "P", "P", "Mo", "Mo", "Mo", "Mo", "Mo", "Mo", "P", "P", "P", "P", "P", "P", "Mo", "Mo", "Mo", "Mo", "Mo", "Mo", "P", "P", "P", "P", "P", "P", "Mo", "Mo", "Mo", "Mo", "Mo", "Mo"], "cartesian_positions_angstrom": [[3.1, 7.119, -16.198], [6.206, 7.119, -16.198], [6.206, 3.742, -16.191], [3.1, 3.742, -16.191], [3.1, 0.437, -15.826], [6.206, 0.437, -15.826], [1.548, 7.086, -14.354], [4.654, 7.086, -14.354], [4.654, 3.733, -14.343], [1.548, 3.733, -14.343], [4.648, 0.454, -13.847], [1.542, 0.454, -13.847], [3.101, 5.436, -13.383], [6.207, 5.436, -13.383], [6.207, 8.464, -13.054], [3.101, 8.464, -13.054], [6.208, 2.367, -12.979], [3.102, 2.367, -12.979], [-0.002, 8.195, -11.262], [3.104, 8.195, -11.262], [3.105, 2.994, -11.214], [-0.001, 2.994, -11.214], [0.004, 0.175, -11.241], [3.11, 0.175, -11.241], [-0.001, 4.941, -11.181], [3.104, 4.941, -11.181], [4.658, 7.493, -10.421], [1.552, 7.493, -10.421], [1.552, 5.575, -10.3], [4.657, 5.575, -10.3], [1.556, 0.629, -10.251], [4.662, 0.629, -10.251], [4.659, 2.472, -10.281], [1.553, 2.472, -10.281], [4.658, 8.047, -8.58], [1.552, 8.047, -8.58], [4.659, 3.11, -8.516], [1.553, 3.11, -8.516], [1.552, 5.009, -8.504], [4.658, 5.009, -8.504], [4.66, 9.944, -8.508], [1.554, 9.944, -8.508], [0.001, 0.597, -7.61], [3.107, 0.597, -7.61], [-0.0, 5.582, -7.612], [3.105, 5.582, -7.612], [3.106, 7.475, -7.654], [-0.0, 7.475, -7.654], [3.106, 2.498, -7.618], [-0.0, 2.498, -7.618], [3.106, 0.011, -5.826], [3.106, 8.06, -5.844], [3.106, 4.991, -5.826], [3.106, 3.091, -5.828], [6.212, 0.011, -5.826], [6.212, 8.06, -5.844], [6.212, 4.991, -5.826], [6.212, 3.091, -5.828], [1.553, 7.475, -4.931], [1.553, 5.576, -4.931], [1.553, 2.501, -4.931], [1.553, 0.602, -4.931], [4.659, 7.475, -4.931], [4.659, 5.576, -4.931], [4.659, 2.501, -4.931], [4.659, 0.602, -4.931], [4.659, 0.014, -3.138], [4.659, 8.062, -3.138], [4.659, 4.988, -3.138], [4.659, 3.089, -3.138], [1.553, 0.014, -3.138], [1.553, 8.062, -3.138], [1.553, 4.988, -3.138], [1.553, 3.089, -3.138], [3.106, 7.475, -2.242], [3.106, 5.576, -2.242], [3.106, 2.501, -2.242], [3.106, 0.602, -2.242], [6.212, 7.475, -2.242], [6.212, 5.576, -2.242], [6.212, 2.501, -2.242], [6.212, 0.602, -2.242], [6.212, 0.014, -0.448], [6.212, 8.062, -0.448], [6.212, 4.988, -0.448], [6.212, 3.089, -0.448], [3.106, 0.014, -0.448], [3.106, 8.062, -0.448], [3.106, 4.988, -0.448], [3.106, 3.089, -0.448], [4.659, 7.475, 0.448], [4.659, 5.576, 0.448], [4.659, 2.501, 0.448], [4.659, 0.602, 0.448], [1.553, 7.475, 0.448], [1.553, 5.576, 0.448], [1.553, 2.501, 0.448], [1.553, 0.602, 0.448], [1.553, 0.014, 2.242], [1.553, 8.062, 2.242], [1.553, 4.988, 2.242], [1.553, 3.089, 2.242], [4.659, 0.014, 2.242], [4.659, 8.062, 2.242], [4.659, 4.988, 2.242], [4.659, 3.089, 2.242], [6.212, 7.475, 3.138], [6.212, 5.576, 3.138], [6.212, 2.501, 3.138], [6.212, 0.602, 3.138], [3.106, 7.475, 3.138], [3.106, 5.576, 3.138], [3.106, 2.501, 3.138], [3.106, 0.602, 3.138], [3.106, 0.014, 4.931], [3.106, 8.062, 4.931], [3.106, 4.988, 4.931], [3.106, 3.089, 4.931], [6.212, 0.014, 4.931], [6.212, 8.062, 4.931], [6.212, 4.988, 4.931], [6.212, 3.089, 4.931], [1.553, 7.474, 5.822], [1.553, 5.576, 5.835], [1.553, 2.499, 5.823], [1.553, 0.599, 5.847], [4.659, 7.474, 5.823], [4.659, 5.576, 5.835], [4.659, 2.499, 5.823], [4.659, 0.599, 5.847], [4.66, 4.981, 7.622], [1.554, 4.981, 7.622], [1.554, 9.955, 7.644], [4.66, 9.955, 7.644], [4.66, 3.08, 7.615], [1.554, 3.08, 7.615], [4.66, 8.062, 7.616], [1.554, 8.062, 7.616], [6.213, 2.486, 8.51], [3.107, 2.486, 8.51], [3.107, 7.48, 8.505], [0.001, 7.48, 8.505], [3.107, 5.581, 8.527], [6.213, 5.581, 8.527], [6.213, 0.586, 8.573], [3.107, 0.586, 8.573], [0.002, 3.079, 10.271], [3.107, 3.079, 10.271], [3.107, 4.95, 10.302], [0.002, 4.95, 10.303], [3.108, 8.062, 10.303], [0.002, 8.062, 10.303], [0.002, 9.969, 10.384], [3.108, 9.969, 10.384], [1.554, 7.394, 11.174], [4.66, 7.394, 11.174], [1.554, 2.63, 11.244], [4.66, 2.63, 11.244], [4.66, 5.509, 11.223], [1.555, 5.509, 11.223], [1.555, 0.707, 11.294], [4.661, 0.707, 11.294], [4.662, 4.423, 12.795], [1.556, 4.423, 12.795], [4.662, 0.434, 13.066], [1.556, 0.434, 13.066], [4.662, 8.218, 13.278], [1.556, 8.218, 13.278], [0.004, 4.637, 14.686], [3.109, 4.637, 14.686], [0.004, 1.211, 14.769], [3.109, 1.211, 14.769], [3.11, 7.978, 15.077], [0.004, 7.978, 15.077], [1.557, 2.976, 15.579], [4.662, 2.976, 15.579], [1.556, 6.223, 15.718], [4.662, 6.223, 15.718], [1.557, 9.655, 15.894], [4.662, 9.655, 15.894], [0.004, 9.584, 17.723], [0.004, 6.231, 17.602], [0.004, 2.967, 17.506], [3.11, 9.584, 17.723], [3.11, 6.231, 17.602], [3.11, 2.967, 17.506], [1.557, 7.866, 18.592], [1.557, 4.603, 18.54], [1.557, 1.353, 18.518], [4.662, 7.866, 18.592], [4.663, 4.602, 18.54], [4.663, 1.353, 18.518], [0.004, 1.348, 20.385], [0.004, 7.874, 20.476], [0.004, 4.699, 20.462], [3.11, 1.348, 20.385], [3.11, 7.874, 20.476], [3.11, 4.699, 20.462]]}}, {"contact_face": "(10-10)", "contact_strains_percent": [4.2, -4.0], "area_angstrom2": 61.8, "formula": "Al72Mo28N72P30", "electron_barrier_eV": 2.91, "hole_barrier_eV": 2.7, "interface_energy_J_per_m2": 2.8, "rough_electron_barriers_at_the_semiconductors_upper_and_lower_faces_from_the_field_in_its_middle_eV": [2.39, 3.43], "k_mesh": [4, 4, 1], "largest_force_eV_per_angstrom": 0.093, "relaxation_settled": true, "thickest_mixed_layer_angstrom": 0.0, "contact_atoms": 58, "contact_atoms_over_3.6_angstrom_from_the_semiconductors": 42, "structure_from_the_learned_potential": {"lattice_angstrom": [[6.212, 0.0, 0.0], [0.0, 9.947, 0.0], [0.017, 1.607, 38.619]], "species": ["P", "P", "P", "P", "P", "P", "Mo", "Mo", "Mo", "Mo", "Mo", "Mo", "P", "P", "P", "P", "P", "P", "N", "N", "Al", "Al", "Al", "Al", "N", "N", "Al", "Al", "N", "N", "N", "N", "Al", "Al", "N", "N", "Al", "Al", "Al", "Al", "N", "N", "Al", "Al", "N", "N", "N", "N", "Al", "Al", "Al", "N", "Al", "N", "Al", "N", "Al", "N", "Al", "N", "Al", "N", "Al", "N", "Al", "N", "Al", "N", "Al", "N", "Al", "N", "Al", "N", "Al", "N", "Al", "N", "Al", "N", "Al", "N", "Al", "N", "Al", "N", "Al", "N", "Al", "N", "Al", "N", "Al", "N", "Al", "N", "Al", "N", "Al", "N", "Al", "N", "Al", "N", "Al", "N", "Al", "N", "Al", "N", "Al", "N", "Al", "N", "Al", "N", "Al", "N", "Al", "N", "Al", "N", "Al", "N", "Al", "N", "Al", "N", "Al", "N", "Al", "Al", "N", "N", "Al", "Al", "N", "N", "Al", "Al", "N", "N", "Al", "Al", "N", "N", "N", "N", "Al", "Al", "Al", "Al", "N", "N", "Al", "Al", "Al", "Al", "N", "N", "N", "N", "Mo", "Mo", "Mo", "Mo", "P", "P", "P", "P", "P", "P", "Mo", "Mo", "Mo", "Mo", "Mo", "Mo", "P", "P", "P", "P", "P", "P", "Mo", "Mo", "Mo", "Mo", "Mo", "Mo", "P", "P", "P", "P", "P", "P", "Mo", "Mo", "Mo", "Mo", "Mo", "Mo"], "cartesian_positions_angstrom": [[1.541, 1.346, -16.234], [4.647, 1.346, -16.234], [4.647, 4.684, -16.234], [1.541, 4.684, -16.234], [4.647, 7.989, -16.22], [1.541, 7.989, -16.22], [4.652, 2.999, -14.488], [1.546, 2.999, -14.488], [4.651, 9.615, -14.456], [1.545, 9.615, -14.456], [4.652, 6.373, -14.448], [1.546, 6.373, -14.448], [6.204, 4.704, -13.454], [3.098, 4.704, -13.454], [3.098, 1.308, -13.388], [6.204, 1.308, -13.388], [6.204, 7.998, -13.244], [3.098, 7.998, -13.244], [-0.002, 8.182, -11.47], [3.104, 8.183, -11.47], [-0.002, 0.232, -11.233], [3.104, 0.232, -11.233], [6.21, 4.82, -11.084], [3.104, 4.82, -11.084], [3.105, 3.04, -10.893], [-0.001, 3.04, -10.893], [4.657, 7.512, -10.467], [1.551, 7.512, -10.467], [1.55, 5.633, -10.369], [4.656, 5.633, -10.369], [1.551, 0.58, -10.293], [4.657, 0.58, -10.293], [1.552, 2.492, -10.179], [4.658, 2.492, -10.179], [4.658, 8.055, -8.639], [1.552, 8.055, -8.639], [4.658, 9.947, -8.508], [1.552, 9.947, -8.508], [1.552, 4.989, -8.508], [4.658, 4.989, -8.508], [1.552, 3.101, -8.392], [4.658, 3.101, -8.392], [6.211, 7.477, -7.676], [3.105, 7.477, -7.676], [3.104, 5.593, -7.636], [-0.001, 5.593, -7.636], [3.104, 0.586, -7.621], [-0.001, 0.586, -7.621], [-0.001, 2.502, -7.567], [3.105, 2.502, -7.567], [3.106, 0.008, -5.823], [3.106, 8.057, -5.865], [3.106, 4.991, -5.827], [3.106, 3.093, -5.793], [6.212, 0.008, -5.823], [6.212, 8.057, -5.865], [6.212, 4.991, -5.827], [6.212, 3.093, -5.793], [1.553, 7.475, -4.931], [1.553, 5.576, -4.931], [1.553, 2.501, -4.931], [1.553, 0.602, -4.931], [4.659, 7.475, -4.931], [4.659, 5.576, -4.931], [4.659, 2.501, -4.931], [4.659, 0.602, -4.931], [4.659, 0.014, -3.138], [4.659, 8.062, -3.138], [4.659, 4.988, -3.138], [4.659, 3.089, -3.138], [1.553, 0.014, -3.138], [1.553, 8.062, -3.138], [1.553, 4.988, -3.138], [1.553, 3.089, -3.138], [3.106, 7.475, -2.242], [3.106, 5.576, -2.242], [3.106, 2.501, -2.242], [3.106, 0.602, -2.242], [6.212, 7.475, -2.242], [6.212, 5.576, -2.242], [6.212, 2.501, -2.242], [6.212, 0.602, -2.242], [6.212, 0.014, -0.448], [6.212, 8.062, -0.448], [6.212, 4.988, -0.448], [6.212, 3.089, -0.448], [3.106, 0.014, -0.448], [3.106, 8.062, -0.448], [3.106, 4.988, -0.448], [3.106, 3.089, -0.448], [4.659, 7.475, 0.448], [4.659, 5.576, 0.448], [4.659, 2.501, 0.448], [4.659, 0.602, 0.448], [1.553, 7.475, 0.448], [1.553, 5.576, 0.448], [1.553, 2.501, 0.448], [1.553, 0.602, 0.448], [1.553, 0.014, 2.242], [1.553, 8.062, 2.242], [1.553, 4.988, 2.242], [1.553, 3.089, 2.242], [4.659, 0.014, 2.242], [4.659, 8.062, 2.242], [4.659, 4.988, 2.242], [4.659, 3.089, 2.242], [6.212, 7.475, 3.138], [6.212, 5.576, 3.138], [6.212, 2.501, 3.138], [6.212, 0.602, 3.138], [3.106, 7.475, 3.138], [3.106, 5.576, 3.138], [3.106, 2.501, 3.138], [3.106, 0.602, 3.138], [3.106, 0.014, 4.931], [3.106, 8.062, 4.931], [3.106, 4.988, 4.931], [3.106, 3.089, 4.931], [6.212, 0.014, 4.931], [6.212, 8.062, 4.931], [6.212, 4.988, 4.931], [6.212, 3.089, 4.931], [1.553, 7.476, 5.821], [1.553, 5.582, 5.836], [1.553, 2.495, 5.801], [1.553, 0.595, 5.846], [4.659, 7.476, 5.821], [4.658, 5.582, 5.836], [4.659, 2.495, 5.801], [4.658, 0.595, 5.846], [1.554, 4.988, 7.612], [4.66, 4.988, 7.612], [4.66, 3.085, 7.591], [1.554, 3.085, 7.591], [1.554, 9.959, 7.639], [4.66, 9.96, 7.639], [4.66, 8.063, 7.656], [1.554, 8.063, 7.657], [3.107, 2.468, 8.444], [0.001, 2.468, 8.444], [3.107, 5.597, 8.525], [0.001, 5.597, 8.525], [3.108, 7.48, 8.514], [0.002, 7.48, 8.514], [6.212, 0.568, 8.558], [3.106, 0.568, 8.558], [3.107, 3.104, 10.199], [0.001, 3.104, 10.199], [3.108, 4.958, 10.294], [0.002, 4.958, 10.294], [0.001, 0.066, 10.409], [3.107, 0.066, 10.409], [0.002, 8.068, 10.437], [3.108, 8.068, 10.437], [4.659, 2.571, 11.058], [1.553, 2.571, 11.058], [4.66, 7.335, 11.132], [1.554, 7.335, 11.132], [4.661, 5.516, 11.178], [1.555, 5.516, 11.178], [1.554, 0.696, 11.221], [4.66, 0.696, 11.221], [4.662, 4.681, 13.238], [1.556, 4.681, 13.238], [1.558, 1.235, 13.327], [4.664, 1.235, 13.327], [3.111, 2.979, 14.016], [0.005, 2.979, 14.016], [0.004, 6.324, 14.026], [3.11, 6.324, 14.026], [0.005, 9.537, 14.059], [3.111, 9.537, 14.059], [3.11, 4.645, 15.847], [0.004, 4.645, 15.847], [0.006, 1.306, 15.884], [3.112, 1.306, 15.884], [0.004, 7.939, 15.913], [3.11, 7.939, 15.914], [1.557, 9.597, 16.818], [4.663, 9.597, 16.818], [1.558, 2.976, 16.803], [4.664, 2.976, 16.803], [1.557, 6.284, 16.811], [4.663, 6.284, 16.811], [4.664, 1.316, 18.672], [1.558, 1.316, 18.672], [4.664, 4.625, 18.662], [1.558, 4.625, 18.662], [4.665, 7.94, 18.652], [1.559, 7.94, 18.652], [3.111, 9.599, 19.6], [0.005, 9.599, 19.6], [3.11, 2.97, 19.604], [0.004, 2.97, 19.604], [3.111, 6.281, 19.603], [0.005, 6.281, 19.603], [0.006, 1.3, 21.447], [3.112, 1.3, 21.447], [0.006, 4.623, 21.45], [3.112, 4.623, 21.45], [0.006, 7.948, 21.447], [3.112, 7.948, 21.447]]}, "structure_relaxed_in_r2scan": {"lattice_angstrom": [[6.212, 0.0, 0.0], [0.0, 9.947, 0.0], [0.006, 1.592, 38.633]], "species": ["P", "P", "P", "P", "P", "P", "Mo", "Mo", "Mo", "Mo", "Mo", "Mo", "P", "P", "P", "P", "P", "P", "N", "N", "Al", "Al", "Al", "Al", "N", "N", "Al", "Al", "N", "N", "N", "N", "Al", "Al", "N", "N", "Al", "Al", "Al", "Al", "N", "N", "Al", "Al", "N", "N", "N", "N", "Al", "Al", "Al", "N", "Al", "N", "Al", "N", "Al", "N", "Al", "N", "Al", "N", "Al", "N", "Al", "N", "Al", "N", "Al", "N", "Al", "N", "Al", "N", "Al", "N", "Al", "N", "Al", "N", "Al", "N", "Al", "N", "Al", "N", "Al", "N", "Al", "N", "Al", "N", "Al", "N", "Al", "N", "Al", "N", "Al", "N", "Al", "N", "Al", "N", "Al", "N", "Al", "N", "Al", "N", "Al", "N", "Al", "N", "Al", "N", "Al", "N", "Al", "N", "Al", "N", "Al", "N", "Al", "N", "Al", "N", "Al", "N", "Al", "Al", "N", "N", "Al", "Al", "N", "N", "Al", "Al", "N", "N", "Al", "Al", "N", "N", "N", "N", "Al", "Al", "Al", "Al", "N", "N", "Al", "Al", "Al", "Al", "N", "N", "N", "N", "Mo", "Mo", "Mo", "Mo", "P", "P", "P", "P", "P", "P", "Mo", "Mo", "Mo", "Mo", "Mo", "Mo", "P", "P", "P", "P", "P", "P", "Mo", "Mo", "Mo", "Mo", "Mo", "Mo", "P", "P", "P", "P", "P", "P", "Mo", "Mo", "Mo", "Mo", "Mo", "Mo"], "cartesian_positions_angstrom": [[1.549, 1.36, -16.233], [4.655, 1.36, -16.233], [4.655, 4.692, -16.231], [1.549, 4.692, -16.231], [4.655, 8.01, -16.241], [1.549, 8.01, -16.241], [4.656, 3.009, -14.474], [1.55, 3.009, -14.474], [4.656, 9.613, -14.474], [1.55, 9.613, -14.474], [4.656, 6.406, -14.491], [1.55, 6.406, -14.491], [6.209, 4.739, -13.453], [3.103, 4.739, -13.453], [3.103, 1.307, -13.371], [6.209, 1.307, -13.371], [6.209, 8.01, -13.226], [3.103, 8.01, -13.226], [-0.002, 8.197, -11.447], [3.104, 8.197, -11.447], [-0.001, 0.233, -11.223], [3.105, 0.233, -11.223], [6.21, 4.836, -11.099], [3.105, 4.836, -11.099], [3.105, 3.069, -10.854], [-0.001, 3.069, -10.854], [4.657, 7.519, -10.469], [1.551, 7.519, -10.469], [1.552, 5.647, -10.362], [4.658, 5.647, -10.362], [1.552, 0.591, -10.285], [4.658, 0.591, -10.285], [1.552, 2.503, -10.179], [4.658, 2.503, -10.179], [4.658, 8.063, -8.63], [1.552, 8.063, -8.63], [4.658, 9.955, -8.514], [1.552, 9.955, -8.514], [1.552, 4.989, -8.527], [4.658, 4.989, -8.527], [1.552, 3.103, -8.377], [4.658, 3.103, -8.377], [6.211, 7.478, -7.683], [3.105, 7.478, -7.683], [3.105, 5.596, -7.637], [-0.001, 5.596, -7.637], [3.105, 0.589, -7.614], [-0.001, 0.589, -7.614], [-0.001, 2.506, -7.568], [3.105, 2.506, -7.568], [3.106, 0.008, -5.83], [3.106, 8.057, -5.859], [3.106, 4.991, -5.838], [3.106, 3.095, -5.783], [6.212, 0.008, -5.83], [6.212, 8.057, -5.859], [6.212, 4.991, -5.838], [6.212, 3.095, -5.783], [1.553, 7.475, -4.931], [1.553, 5.576, -4.931], [1.553, 2.501, -4.931], [1.553, 0.602, -4.931], [4.659, 7.475, -4.931], [4.659, 5.576, -4.931], [4.659, 2.501, -4.931], [4.659, 0.602, -4.931], [4.659, 0.014, -3.138], [4.659, 8.062, -3.138], [4.659, 4.988, -3.138], [4.659, 3.089, -3.138], [1.553, 0.014, -3.138], [1.553, 8.062, -3.138], [1.553, 4.988, -3.138], [1.553, 3.089, -3.138], [3.106, 7.475, -2.242], [3.106, 5.576, -2.242], [3.106, 2.501, -2.242], [3.106, 0.602, -2.242], [6.212, 7.475, -2.242], [6.212, 5.576, -2.242], [6.212, 2.501, -2.242], [6.212, 0.602, -2.242], [6.212, 0.014, -0.448], [6.212, 8.062, -0.448], [6.212, 4.988, -0.448], [6.212, 3.089, -0.448], [3.106, 0.014, -0.448], [3.106, 8.062, -0.448], [3.106, 4.988, -0.448], [3.106, 3.089, -0.448], [4.659, 7.475, 0.448], [4.659, 5.576, 0.448], [4.659, 2.501, 0.448], [4.659, 0.602, 0.448], [1.553, 7.475, 0.448], [1.553, 5.576, 0.448], [1.553, 2.501, 0.448], [1.553, 0.602, 0.448], [1.553, 0.014, 2.242], [1.553, 8.062, 2.242], [1.553, 4.988, 2.242], [1.553, 3.089, 2.242], [4.659, 0.014, 2.242], [4.659, 8.062, 2.242], [4.659, 4.988, 2.242], [4.659, 3.089, 2.242], [6.212, 7.475, 3.138], [6.212, 5.576, 3.138], [6.212, 2.501, 3.138], [6.212, 0.602, 3.138], [3.106, 7.475, 3.138], [3.106, 5.576, 3.138], [3.106, 2.501, 3.138], [3.106, 0.602, 3.138], [3.106, 0.014, 4.931], [3.106, 8.062, 4.931], [3.106, 4.988, 4.931], [3.106, 3.089, 4.931], [6.212, 0.014, 4.931], [6.212, 8.062, 4.931], [6.212, 4.988, 4.931], [6.212, 3.089, 4.931], [1.553, 7.477, 5.839], [1.553, 5.582, 5.824], [1.553, 2.494, 5.812], [1.553, 0.594, 5.84], [4.659, 7.477, 5.839], [4.659, 5.582, 5.824], [4.659, 2.494, 5.812], [4.659, 0.594, 5.84], [1.553, 4.992, 7.613], [4.659, 4.992, 7.613], [4.659, 3.085, 7.589], [1.554, 3.085, 7.589], [1.553, 9.96, 7.647], [4.659, 9.961, 7.647], [4.659, 8.065, 7.661], [1.554, 8.065, 7.661], [3.106, 2.472, 8.464], [0.001, 2.472, 8.464], [3.106, 5.603, 8.496], [0.0, 5.603, 8.496], [3.106, 7.486, 8.548], [0.001, 7.486, 8.548], [6.212, 0.573, 8.547], [3.106, 0.573, 8.547], [3.107, 3.119, 10.198], [0.001, 3.119, 10.198], [3.107, 4.965, 10.274], [0.001, 4.965, 10.274], [0.001, 0.075, 10.417], [3.107, 0.075, 10.417], [0.001, 8.071, 10.457], [3.107, 8.071, 10.457], [4.66, 2.603, 11.083], [1.554, 2.603, 11.083], [4.66, 7.333, 11.194], [1.554, 7.333, 11.194], [4.66, 5.517, 11.119], [1.554, 5.517, 11.119], [1.554, 0.73, 11.177], [4.66, 0.73, 11.177], [4.661, 4.708, 13.217], [1.555, 4.708, 13.217], [1.555, 1.21, 13.31], [4.661, 1.21, 13.31], [3.108, 2.977, 13.938], [0.002, 2.977, 13.938], [0.002, 6.351, 14.028], [3.108, 6.351, 14.028], [0.002, 9.531, 14.077], [3.108, 9.531, 14.077], [3.108, 4.634, 15.84], [0.002, 4.634, 15.84], [0.002, 1.309, 15.877], [3.108, 1.309, 15.877], [0.002, 7.933, 15.949], [3.108, 7.933, 15.949], [1.556, 9.609, 16.817], [4.661, 9.609, 16.817], [1.556, 2.983, 16.793], [4.661, 2.983, 16.793], [1.556, 6.259, 16.804], [4.661, 6.259, 16.804], [4.662, 1.316, 18.666], [1.556, 1.316, 18.666], [4.662, 4.62, 18.667], [1.556, 4.62, 18.667], [4.662, 7.937, 18.628], [1.556, 7.937, 18.628], [3.109, 9.595, 19.599], [0.003, 9.595, 19.599], [3.109, 2.973, 19.61], [0.003, 2.973, 19.61], [3.109, 6.277, 19.611], [0.003, 6.277, 19.611], [0.003, 1.307, 21.435], [3.109, 1.307, 21.435], [0.003, 4.62, 21.458], [3.109, 4.62, 21.458], [0.003, 7.942, 21.449], [3.109, 7.942, 21.449]]}}], "notes_on_the_results": {"notes": ["the search could add or remove atoms at the chemical potentials given, as if from a reservoir, and the interface energy includes what that gained; had the two crystals been their only source, with pure elements left over, the same cells would give 3.09 J/m², or less if those elements reacted in turn"]}, "run_times": ["structure search with the learned potential PET-MAD, 2 runs (198 to 202 atoms): 1,016 to 1,022 s each on 16 vCPUs (AMD EPYC).", "r²SCAN relaxation in our DFT code, 2 runs (198 to 202 atoms): 215 to 219 s each on 16 vCPUs (AMD EPYC, Intel Xeon).", "r²SCAN single point in our DFT code (198 atoms): 608 s on 16 vCPUs (AMD EPYC).", "r²SCAN single point in our DFT code (202 atoms): 229 s on 16 vCPUs (AMD EPYC)."]}